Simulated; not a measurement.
{"series": "Loss of NCMe from MH2(NCMe) as a neutral molecule, in the gas", "what_changes": "the central atom, M", "about": "These values are gathered from the members' own records, and the series may have further members that aren't given here. A pair of members is compared in the methods that have both. The methods disagree on it if two put it in opposite orders, each by more than any stated margin, and it's otherwise too close to tell if one is within that margin. Signs are counted likewise. A percentage is null where the mean size is within the margin. Agreement between methods doesn't show that they're right.", "quantities": [{"quantity": "the reaction's enthalpy at 298 K, in kJ/mol"}, {"quantity": "the length of the bond that breaks, in Å", "methods_and_checks": ["Relaxed in PBE0-D3(BJ), in the DFT code. On 33 measured gas-phase bond lengths, PBE0-D3(BJ) is off by a mean of 0.009 Å (0.5%), and passes the marks that were set beforehand."], "members": [{"member": "SiH2(NCMe)", "PBE0-D3(BJ)": 1.882}, {"member": "GeH2(NCMe)", "PBE0-D3(BJ)": 2.085}, {"member": "SnH2(NCMe)", "PBE0-D3(BJ)": 2.346}]}]}